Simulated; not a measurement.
{"formula": "Zr4ON", "space_group": "I4_1md", "property": "surface energy and work function", "of": {"face": "(1 0 0)", "termination": "Zr, with Zr2ON at 1.58 Å beneath it as cut"}, "method": {"name": "r²SCAN on a slab", "program": "dft", "known_error": "In our r²SCAN tests, work functions were 0.2 eV too low on average and up to 0.7 (37 faces of 16 crystals), and five elements' mean surface energies within 21% of measurement; compounds' are untested."}, "notes": ["The surface stress is rough: in our test on one face of a metal, it went from 0.8 to 1.9 N/m with the mesh and the thickness.", "The cut breaks 31.7 Zr–Zr (3.17 to 3.23 Å), 4.0 Zr–N (2.24 Å) and 4.0 Zr–O (2.24 Å) bonds per nm², for the two new faces together.", "The slab is bare and stoichiometric. A learned potential (PET-OMat) chose its cut and starting positions, from which r²SCAN relaxed it. A reconstruction may have been missed, and no other thickness was tried."], "structure": {"cell": {"a": 7.646, "c": 6.593}, "sites": [["Zr", "8b", 0, 0.2067, 0], ["Zr", "8b", 0, 0.2073, 0.4922], ["O", "4a", 0, 0, 0.7466], ["N", "4a", 0, 0, 0.245]], "relaxed_in": "r²SCAN", "starting_structure": "a calculated one from the Alexandria database", "slab": {"atoms": 36, "thickness_A": 11.5, "surface_cell": {"a": 6.59, "b": 7.65, "gamma": 90.0}}}, "values": {"surface_energy_J_per_m2": 2.12, "work_function_eV": 3.36, "tensile_surface_stress_averaged_over_directions_N_per_m": 1.6, "outer_atoms_move_out_from_slab_middle_A": {"Zr": -0.18}}, "ground_state": {"method": "r²SCAN", "program": "dft", "energy_above_hull_meV_per_atom": 20, "magnetic_order": "none"}, "run_times": {"this_property": ["The learned potential PET-OMat, first guess at the structure, which DFT may not use (12 atoms): 11 s on 4 vCPUs (Intel Xeon).", "The learned potential PET-OMat, screening and relaxations of candidate slabs, 3 runs (at most 112 atoms): from 47 s (1 face) to 2.9 min (13 faces) on 16 vCPUs, summing to 4.7 min.", "r²SCAN relaxation in a fixed cell, 5 runs (cell with vacuum): from 34 s (36 atoms, 30 k-points, 5 steps) to 96 s (48 atoms, 24 k-points, 8 steps) on 16 vCPUs (AMD EPYC), summing to 4.6 min.", "r²SCAN single point, 8 runs: from 30 s (12 atoms, 972 k-points) to 72 s (24 atoms, 540 k-points) on 16 vCPUs (AMD EPYC), summing to 6.6 min.", "r²SCAN single point (12 atoms, 1,224 k-points): 5.4 min on 4 vCPUs (Intel Xeon Platinum 8375C).", "Together these used 4.6 vCPU-hours.", "These runs were for 5 cuts of its faces together."]}}